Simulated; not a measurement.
{"formula": "La6SnBi2Te3", "space_group": "C2/m", "property": "electric field gradients and quadrupole couplings", "method": {"name": "r²SCAN+rVV10", "program": "dft", "known_error": "In our tests on 74 crystals, 83 quadrupole couplings of various elements lay typically 10% from the measured ones, and within 25% four times in five, though small ones can be far off."}, "notes": ["The gradients are for atoms at rest. Vzz is the tensor's principal value of largest size. A coupling is the size of eQVzz/h, for the isotope's tabulated quadrupole moment Q (Stone, IAEA, INDC(NDS)-0833, 2021, and for Bi arXiv:2503.19488). A site's number counts its element's sites in the structure's order. The gradients are calculated with harder PAW data than usual, which can change the gradients at elements other than Bi by about a tenth.", "Spin–orbit coupling is left out, which can move the gradients at and beside Sn, Bi and Te. In our tests it moved some heavy elements' by next to nothing, and Bi's in Bi₂Se₃ by over half."], "caution": "Some of these results are doubtful; see the notes after them.", "values": {"sites": {"La1": {"Vzz_1e21_V_per_m2": -2.18, "asymmetry": 0.11, "isotope": "139La", "quadrupole_coupling_size_MHz": 10.8, "highest_NQR_line_MHz": 2.32}, "La2": {"Vzz_1e21_V_per_m2": null}, "La3": {"Vzz_1e21_V_per_m2": 2.21, "asymmetry": 0.28, "isotope": "139La", "quadrupole_coupling_size_MHz": 11.0, "highest_NQR_line_MHz": 2.34}, "Sn": {"Vzz_1e21_V_per_m2": 1.56, "asymmetry": 0.46}, "Bi": {"Vzz_1e21_V_per_m2": 4.31, "asymmetry": 0.27, "Vzz_axis": "at 55° to its shortest bond (to La)", "isotope": "209Bi", "quadrupole_coupling_size_MHz": 44.0, "highest_NQR_line_MHz": 7.29}, "Te1": {"Vzz_1e21_V_per_m2": -2.58, "asymmetry": 0.51}, "Te2": {"Vzz_1e21_V_per_m2": -2.53, "asymmetry": 0.33}}}, "structure": {"cell": {"a": 20.144, "b": 4.632, "c": 9.252, "beta": 102.93}, "sites": [["La", "4i", 0.1629, 0, 0.0829], ["La", "4i", 0.167, 0, 0.582], ["La", "4i", 0.5001, 0, 0.2411], ["Sn", "2a", 0, 0, 0], ["Bi", "4i", 0.333, 0, 0.6656], ["Te", "2c", 0, 0, 0.5], ["Te", "4i", 0.332, 0, 0.1666]], "relaxed_in": "r²SCAN+rVV10", "starting_structure": "a calculated one from the Alexandria database"}, "ground_state": {"method": "r²SCAN+rVV10", "program": "dft", "energy_above_hull_meV_per_atom": 9, "magnetic_order": "none"}, "notes_on_the_results": {"notes": ["In 10²¹ V/m², Vzz comes out as +0.2 (asymmetry 0.19) at La2. That isn't given as a value, since it changes much with the k-points.", "At Bi, a coarser mesh of k-points changes the gradient by 7%.", "By Löwdin's projections, Bi's p orbital along the axis of Vzz holds 1.29 electrons, and the two across it 1.28 each on average. These counts move charge from anions to cations, so they compare only between sites with like neighbours, and to about 0.03 electron. In our tests an imbalance of under 0.2 electron followed the gradient poorly.", "At La1, La3, Sn, Te1 and Te2, a coarser mesh of k-points may change the gradient by up to a quarter, or by 0.04 × 10²¹ V/m² where it is small."]}, "run_times": {"this_property": ["r²SCAN+rVV10 single point with electric field gradients, 2 runs (12 atoms, 800 eV cutoff): 62 s (240 k-points) and 2.0 min (540 k-points) on 16 vCPUs (AMD EPYC).", "r²SCAN+rVV10 single point (12 atoms, 240 k-points): 37 s on 16 vCPUs (AMD EPYC).", "Together these used 58 vCPU-minutes."]}}